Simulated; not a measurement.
{"formula": "CuNbO3", "space_group": "P2_1/c", "property": "infrared spectrum", "method": {"name": "r²SCAN, from the harmonic vibrations at Γ and the Born charges", "program": "dft", "known_error": "In our tests of r²SCAN on 200 measured infrared and Raman lines of 41 crystals, half of the frequencies were within 1.6% and nine in ten within 7%, soft ones worst, but no intensity was compared with a measurement."}, "notes": ["By symmetry, the optical modes are 15Ag + 15Bg, seen in Raman spectra alone; and 14Au + 13Bu, seen in infrared spectra alone.", "Only a few kinds of bond are examined in naming a mode's motion, so it may also stretch others.", "The lines are at their harmonic, transverse frequencies. Stability away from Γ wasn't calculated. Intensities are areas, averaged over directions and for a mole of the formula as it's written. A relative one has the largest as 100, and is null where symmetry forbids the line. Brackets give the direction of the field that is absorbed. Only the main shares of the kinetic energy are given.", "The remaining notes are on the crystal's structure and ground state.", "A real form can lie above another if it is made at high pressure or temperature. DFT can also misrank two forms, as r²SCAN puts rutile above anatase, and hcp Co above bcc.", "r²SCAN binds monovalent Cu in oxides too weakly against divalent Cu and the metal, by about 0.1 eV for each Cu atom in our test against measurement. So it makes Cu₂O unstable against CuO and Cu, though the real one is stable.", "r²SCAN puts Cu's and Ag's filled d levels too high, so such a compound's gap is typically 0.8 to 1.5 eV too narrow, and can close."], "caution": "The crystal's structure or ground state is in some doubt; see the notes after the results.", "structure": {"cell": {"a": 5.65, "b": 5.115, "c": 7.685, "beta": 95.35}, "sites": [["Cu", "4e", 0.2403, 0.2303, 0.0025], ["Nb", "4e", 0.2584, 0.732, 0.2815], ["O", "4e", 0.0527, 0.0646, 0.8079], ["O", "4e", 0.247, 0.6215, 0.0056], ["O", "4e", 0.437, 0.0549, 0.1917]], "relaxed_in": "r²SCAN", "starting_structure": "a measured one from the Crystallography Open Database"}, "values": {"infrared_active_lines": 27, "strongest_line_cm-1": 206, "its_intensity_km_per_mol": 1428, "total_intensity_km_per_mol": 8369, "highest_polar_longitudinal_frequency_cm-1": 776, "lines": [{"frequency_cm-1": 70, "symmetry": "Bg", "relative_intensity": null, "raman_active": true, "kinetic_energy": "Cu 47%, Nb 41%"}, {"frequency_cm-1": 72, "symmetry": "Ag", "relative_intensity": null, "raman_active": true, "kinetic_energy": "Nb 63%, Cu 20%, O 17%"}, {"frequency_cm-1": 73, "symmetry": "Au (∥ b)", "relative_intensity": 2, "raman_active": false, "kinetic_energy": "Cu 89%"}, {"frequency_cm-1": 77, "symmetry": "Ag", "relative_intensity": null, "raman_active": true, "kinetic_energy": "Cu 96%"}, {"frequency_cm-1": 89, "symmetry": "Bg", "relative_intensity": null, "raman_active": true, "kinetic_energy": "Cu 86%"}, {"frequency_cm-1": 89, "symmetry": "Bu (⊥ b)", "relative_intensity": 0, "raman_active": false, "kinetic_energy": "Cu 69%, Nb 25%"}, {"frequency_cm-1": 89, "symmetry": "Au (∥ b)", "relative_intensity": 1, "raman_active": false, "kinetic_energy": "Cu 58%, Nb 32%"}, {"frequency_cm-1": 90, "symmetry": "Ag", "relative_intensity": null, "raman_active": true, "kinetic_energy": "Cu 54%, Nb 38%"}, {"frequency_cm-1": 91, "symmetry": "Bg", "relative_intensity": null, "raman_active": true, "kinetic_energy": "Cu 51%, Nb 42%"}, {"frequency_cm-1": 91, "symmetry": "Bu (⊥ b)", "relative_intensity": 7, "raman_active": false, "kinetic_energy": "Cu 83%"}, {"frequency_cm-1": 111, "symmetry": "Ag", "relative_intensity": null, "raman_active": true, "kinetic_energy": "Cu 50%, Nb 39%"}, {"frequency_cm-1": 128, "symmetry": "Au (∥ b)", "relative_intensity": 10, "raman_active": false, "kinetic_energy": "Cu 77%, O 16%"}, {"frequency_cm-1": 131, "symmetry": "Bg", "relative_intensity": null, "raman_active": true, "kinetic_energy": "Cu 72%, O 23%"}, {"frequency_cm-1": 136, "symmetry": "Bu (⊥ b)", "relative_intensity": 4, "raman_active": false, "kinetic_energy": "Cu 50%, Nb 40%"}, {"frequency_cm-1": 141, "symmetry": "Ag", "relative_intensity": null, "raman_active": true, "kinetic_energy": "Nb 47%, Cu 45%"}, {"frequency_cm-1": 184, "symmetry": "Ag", "relative_intensity": null, "raman_active": true, "kinetic_energy": "O 94%"}, {"frequency_cm-1": 185, "symmetry": "Au (∥ b)", "relative_intensity": 32, "raman_active": false, "kinetic_energy": "O 80%"}, {"frequency_cm-1": 206, "symmetry": "Bu (⊥ b)", "relative_intensity": 100, "raman_active": false, "kinetic_energy": "O 79%, Nb 20%"}, {"frequency_cm-1": 209, "symmetry": "Au (∥ b)", "relative_intensity": 5, "raman_active": false, "kinetic_energy": "O 88%"}, {"frequency_cm-1": 213, "symmetry": "Bg", "relative_intensity": null, "raman_active": true, "kinetic_energy": "O 69%, Nb 18%"}, {"frequency_cm-1": 217, "symmetry": "Ag", "relative_intensity": null, "raman_active": true, "kinetic_energy": "O 91%"}, {"frequency_cm-1": 221, "symmetry": "Bu (⊥ b)", "relative_intensity": 43, "raman_active": false, "kinetic_energy": "O 82%"}, {"frequency_cm-1": 224, "symmetry": "Bg", "relative_intensity": null, "raman_active": true, "kinetic_energy": "O 71%, Nb 22%"}, {"frequency_cm-1": 247, "symmetry": "Au (∥ b)", "relative_intensity": 0, "raman_active": false, "kinetic_energy": "O 78%, Nb 19%"}, {"frequency_cm-1": 254, "symmetry": "Ag", "relative_intensity": null, "raman_active": true, "kinetic_energy": "O 53%, Nb 35%"}, {"frequency_cm-1": 255, "symmetry": "Au (∥ b)", "relative_intensity": 3, "raman_active": false, "kinetic_energy": "Nb 52%, O 37%"}, {"frequency_cm-1": 261, "symmetry": "Bg", "relative_intensity": null, "raman_active": true, "kinetic_energy": "Nb 66%, O 26%"}, {"frequency_cm-1": 273, "symmetry": "Bu (⊥ b)", "relative_intensity": 0, "raman_active": false, "kinetic_energy": "Nb 71%, Cu 15%"}, {"frequency_cm-1": 279, "symmetry": "Bg", "relative_intensity": null, "raman_active": true, "kinetic_energy": "Nb 55%, O 44%"}, {"frequency_cm-1": 281, "symmetry": "Au (∥ b)", "relative_intensity": 0, "raman_active": false, "kinetic_energy": "Nb 68%, O 30%"}, {"frequency_cm-1": 300, "symmetry": "Bu (⊥ b)", "relative_intensity": 0, "raman_active": false, "kinetic_energy": "O 95%"}, {"frequency_cm-1": 314, "symmetry": "Ag", "relative_intensity": null, "raman_active": true, "kinetic_energy": "O 60%, Nb 35%"}, {"frequency_cm-1": 329, "symmetry": "Au (∥ b)", "relative_intensity": 62, "raman_active": false, "kinetic_energy": "O 75%, Nb 19%", "motion": "stretches Nb–O and Cu–O"}, {"frequency_cm-1": 360, "symmetry": "Bg", "relative_intensity": null, "raman_active": true, "kinetic_energy": "O 94%", "motion": "stretches Cu–O and Nb–O"}, {"frequency_cm-1": 365, "symmetry": "Bg", "relative_intensity": null, "raman_active": true, "kinetic_energy": "O 99%"}, {"frequency_cm-1": 376, "symmetry": "Bu (⊥ b)", "relative_intensity": 67, "raman_active": false, "kinetic_energy": "O 79%", "motion": "stretches Nb–O and Cu–O"}, {"frequency_cm-1": 387, "symmetry": "Ag", "relative_intensity": null, "raman_active": true, "kinetic_energy": "O 96%", "motion": "stretches Cu–O and Nb–O"}, {"frequency_cm-1": 419, "symmetry": "Bu (⊥ b)", "relative_intensity": 37, "raman_active": false, "kinetic_energy": "O 93%", "motion": "stretches Cu–O and Nb–O"}, {"frequency_cm-1": 421, "symmetry": "Ag", "relative_intensity": null, "raman_active": true, "kinetic_energy": "O 90%", "motion": "stretches Nb–O and Cu–O"}, {"frequency_cm-1": 433, "symmetry": "Au (∥ b)", "relative_intensity": 10, "raman_active": false, "kinetic_energy": "O 95%", "motion": "stretches Cu–O and Nb–O"}, {"frequency_cm-1": 446, "symmetry": "Au (∥ b)", "relative_intensity": 1, "raman_active": false, "kinetic_energy": "O 89%", "motion": "stretches Cu–O"}, {"frequency_cm-1": 450, "symmetry": "Bg", "relative_intensity": null, "raman_active": true, "kinetic_energy": "O 92%", "motion": "stretches Nb–O"}, {"frequency_cm-1": 454, "symmetry": "Bu (⊥ b)", "relative_intensity": 44, "raman_active": false, "kinetic_energy": "O 97%", "motion": "stretches Nb–O and Cu–O"}, {"frequency_cm-1": 464, "symmetry": "Ag", "relative_intensity": null, "raman_active": true, "kinetic_energy": "O 93%", "motion": "stretches Cu–O"}, {"frequency_cm-1": 482, "symmetry": "Bg", "relative_intensity": null, "raman_active": true, "kinetic_energy": "O 83%, Nb 15%", "motion": "stretches Cu–O"}, {"frequency_cm-1": 497, "symmetry": "Ag", "relative_intensity": null, "raman_active": true, "kinetic_energy": "O 96%", "motion": "stretches Nb–O"}, {"frequency_cm-1": 512, "symmetry": "Bg", "relative_intensity": null, "raman_active": true, "kinetic_energy": "O 95%", "motion": "stretches Cu–O and Nb–O"}, {"frequency_cm-1": 515, "symmetry": "Bu (⊥ b)", "relative_intensity": 44, "raman_active": false, "kinetic_energy": "O 97%", "motion": "stretches Nb–O and Cu–O"}, {"frequency_cm-1": 525, "symmetry": "Au (∥ b)", "relative_intensity": 38, "raman_active": false, "kinetic_energy": "O 94%", "motion": "stretches Nb–O"}, {"frequency_cm-1": 553, "symmetry": "Bu (⊥ b)", "relative_intensity": 54, "raman_active": false, "kinetic_energy": "O 93%", "motion": "stretches Nb–O"}, {"frequency_cm-1": 553, "symmetry": "Ag", "relative_intensity": null, "raman_active": true, "kinetic_energy": "O 94%", "motion": "stretches Nb–O"}, {"frequency_cm-1": 586, "symmetry": "Au (∥ b)", "relative_intensity": 7, "raman_active": false, "kinetic_energy": "O 88%", "motion": "stretches Nb–O"}, {"frequency_cm-1": 592, "symmetry": "Ag", "relative_intensity": null, "raman_active": true, "kinetic_energy": "O 88%", "motion": "stretches Nb–O"}, {"frequency_cm-1": 653, "symmetry": "Bg", "relative_intensity": null, "raman_active": true, "kinetic_energy": "O 83%, Nb 17%", "motion": "stretches Nb–O"}, {"frequency_cm-1": 740, "symmetry": "Au (∥ b)", "relative_intensity": 9, "raman_active": false, "kinetic_energy": "O 92%", "motion": "stretches Nb–O"}, {"frequency_cm-1": 769, "symmetry": "Bu (⊥ b)", "relative_intensity": 3, "raman_active": false, "kinetic_energy": "O 98%", "motion": "stretches Nb–O"}, {"frequency_cm-1": 806, "symmetry": "Bg", "relative_intensity": null, "raman_active": true, "kinetic_energy": "O 99%", "motion": "stretches Nb–O"}]}, "ground_state": {"method": "r²SCAN", "program": "dft", "energy_above_hull_meV_per_atom": 73, "magnetic_order": "none"}, "notes_on_the_results": {"notes": ["The Born charges, as means over directions and each element's atoms, are 0.78 for Cu, 7.84 for Nb and −2.88 for O. A line's dipole needn't follow from the mean Born charges, since their principal values run from 0.30 to 1.14 for Cu and from −5.86 to −1.42 for O.", "The remaining notes are on the crystal's structure and ground state.", "The crystal's relaxation began in space group Pc with 20 atoms in the primitive cell, and ended within 0.03 Å of the higher symmetry of space group P2_1/c.", "Another structure of this formula, a measured one (COD 1530352) in space group C2/m, lies 41 meV per atom below the crystal."]}, "run_times": {"this_property": ["r²SCAN DFPT Γ-point phonons, permittivity and Born charges with their ground state (20 atoms, 96 k-points, further k-points of its own for the field's response): 1.9 min on 16 vCPUs (AMD EPYC)."]}}